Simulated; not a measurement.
{"material": "amorphous SiO₂/largely crystalline HfO₂ with an oxide layer of 75% W and 25% Ge", "family": "dipole layers between amorphous silica and largely crystalline hafnia", "design": {"dopant": "W", "codopant": "Ge", "share": 25}, "added_cations_1e14_per_cm2": {"Ge": 1.81, "W": 5.44}, "method": "Learned potentials made this structure. NEP89 quenched the two films, and PET-MAD relaxed them, and then, with every mass set to 25 u, melted the middle of the stack at 5000 K, held it at 3200 K for 4.5 ps, cooled it to 1400 K in 9 ps and then to 100 K, and relaxed it. r²SCAN at 500 eV (PAW, Γ point, dipole correction) then relaxed it for up to 12 steps, towards 0.12 eV/Å. Atoms tagged 0 stayed where the potentials put them, and those tagged 2 moved as one body. The undoped stacks' and crystalline oxides' values were calculated beforehand in the DFT code, with the same PAW files. A threshold shift is the vacuum step of a blank, which is the same stack with a layer of HfO₂, less this stack's.", "check_against_measurements": "This method missed its check: for six elements, differences between mean shifts were 0.32 V off, where 0.25 was allowed and predicting no change gives 0.44. That supports a large change's direction, and not its size. The other quantities are unchecked. No measured shift was compared for Ge. No measured shift was compared for W.", "limits": "There is no silicon channel, gate metal or fixed charge, and the layer was put at the interface by hand. The potentials have no explicit long-range electrostatics. PET-MAD's energies favour large dipoles more than r²SCAN's do, so it probably exaggerates differences between layers. The slab's free faces can set its gap. The melt's height is fixed by an assumed volume for each oxide, which the added thickness mostly repeats.", "note": "This is one small glass. Its step scatters from glass to glass by 0.6 to 1.2 V, depending on the layer, so only the mean of many is a prediction. A state's shares are as the DFT code divides it among the atoms, and another division would give other shares.", "zero_of_the_shifts": "The blank only adds HfO₂ to HfO₂, which should shift nothing, yet its vacuum step lies 0.26 ± 0.05 V from that of the stack with no layer, for an unknown cause. So the zero of these shifts is unsure by about that much, and those from the blank were mostly more negative than the measured ones.", "threshold_shift_of_all_cells_V": {"mean": -0.291, "standard_error": 0.09, "cells": 120, "mean_from_the_stack_with_no_layer": -0.028}, "r2SCAN": {"vacuum_step_hafnia_less_silica_eV": -1.99, "slab_gap_eV": 2.907, "highest_filled_state_shares": {"Si": 0.0, "O": 0.95, "Hf": 0.03, "Ge": 0.0, "W": 0.02}, "lowest_empty_state_shares": {"Si": 0.0, "O": 0.36, "Hf": 0.08, "Ge": 0.0, "W": 0.56}, "threshold_shift_V": 0.157, "largest_force_left_eV_per_angstrom": 0.103, "dopants": {"Ge": {"effective_coordination_number": 3.96, "oxygen_bond_angstrom": 1.746, "share_of_its_oxygens_on_Si": 0.38, "share_of_its_oxygens_on_Hf": 0.25}, "W": {"effective_coordination_number": 4.5, "oxygen_bond_angstrom": 1.845, "share_of_its_oxygens_on_Si": 0.11, "share_of_its_oxygens_on_Hf": 0.5}}, "Si_O_Si_bridges": 45, "oxygens_on_one_Si": 6, "O_O_bonds": 0}, "structure_from_the_learned_potentials": {"cell_angstrom": [10.5, 10.5, 31.0], "elements": "Si O O O O Si O Si O O O O O O O O Si O O O O Si Si O Si Si Si Si O O O O O O O O O Si O O O Si Si O O O Si O Si Si Si Si O O Si O O O O O O O Si Si O O Si Si O Si O O Hf O O O Hf O O Hf O Hf Hf Hf O O O Hf Hf Hf O O O O O O O O O O O Hf O Hf Hf O O O Hf Hf O Hf O Hf O O O O O Hf Hf O O O O O Hf O O O O Hf Hf O Hf O O O O O O O Hf Hf O Ge O O O O O O O O O O W O W O O Ge W O W O W O O O O W O O", "tags": "111110011001101000000000011101110111111111001001100110110110101100000001212111111121211212121212122122221121111111212222212221112212211122221222111111111111111111111111111111", "positions_angstrom": [[1.606, 9.507, 11.65], [5.704, 3.881, 11.251], [7.807, 10.454, 13.684], [2.226, 8.007, 11.4], [4.127, 0.035, 10.696], [8.188, 0.898, 7.097], [1.486, 5.811, 5.448], [3.95, 0.459, 12.249], [10.345, 7.024, 11.072], [5.612, 6.841, 7.445], [10.018, 4.666, 8.707], [8.282, 3.433, 10.429], [7.689, 6.042, 14.681], [2.063, 1.444, 8.068], [8.735, 9.099, 10.649], [3.98, 1.221, 6.12], [5.26, 0.381, 6.69], [0.76, 6.857, 7.763], [5.217, 0.581, 8.291], [10.128, 4.132, 6.201], [8.543, 2.496, 7.424], [6.962, 6.324, 8.243], [1.515, 7.2, 6.357], [6.756, 0.891, 6.285], [4.861, 9.972, 9.399], [1.416, 6.608, 11.256], [9.658, 2.582, 10.793], [8.031, 1.405, 12.966], [9.312, 0.175, 6.123], [1.134, 3.304, 13.955], [7.587, 5.452, 12.044], [1.626, 5.578, 12.5], [3.102, 7.544, 6.571], [0.161, 9.299, 12.347], [4.032, 2.08, 12.278], [2.495, 10.395, 12.653], [6.258, 9.4, 9.994], [6.748, 2.841, 15.003], [1.485, 10.316, 10.254], [10.366, 1.748, 9.573], [6.658, 5.494, 9.588], [5.471, 2.798, 12.406], [1.259, 4.335, 6.162], [4.125, 8.691, 8.706], [1.759, 5.759, 9.931], [7.865, 5.227, 7.378], [2.407, 1.551, 6.438], [8.693, 7.624, 12.946], [8.44, 6.051, 13.272], [0.943, 5.465, 8.585], [9.067, 4.085, 7.456], [7.726, 9.157, 9.4], [6.649, 1.694, 12.158], [0.387, 9.993, 7.987], [9.552, 8.279, 11.758], [2.805, 3.843, 16.278], [1.448, 0.438, 5.742], [9.257, 1.482, 11.94], [8.119, 2.56, 14.133], [7.754, 7.709, 8.676], [0.237, 3.571, 11.488], [8.077, 10.421, 8.442], [7.118, 4.547, 10.805], [0.57, 4.384, 12.858], [0.643, 8.482, 5.805], [5.111, 9.277, 6.366], [0.287, 9.986, 6.364], [4.492, 8.036, 7.249], [2.027, 2.975, 5.704], [0.948, 0.635, 8.988], [1.867, 4.512, 7.665], [10.401, 2.505, 16.693], [8.455, 9.683, 24.013], [4.246, 1.087, 19.86], [4.575, 9.676, 25.5], [5.833, 9.763, 21.803], [2.566, 2.682, 19.928], [6.321, 1.334, 15.566], [3.498, 7.945, 19.957], [2.172, 6.109, 20.335], [9.719, 10.202, 16.979], [9.973, 7.986, 21.284], [0.621, 0.921, 25.11], [4.736, 8.045, 21.501], [7.34, 0.934, 23.73], [3.533, 6.179, 21.927], [0.758, 9.539, 21.761], [5.872, 0.929, 25.124], [7.635, 2.716, 20.105], [3.212, 6.167, 24.019], [1.051, 7.791, 19.911], [1.766, 9.669, 25.538], [5.972, 6.531, 21.192], [4.575, 6.17, 25.501], [6.045, 2.53, 21.85], [1.767, 6.166, 25.538], [10.041, 9.804, 19.453], [7.02, 6.182, 25.552], [1.77, 2.667, 25.537], [8.669, 6.225, 21.833], [4.625, 4.426, 23.536], [0.623, 7.919, 25.115], [4.621, 0.924, 23.538], [0.622, 4.419, 25.114], [4.892, 4.468, 21.45], [6.65, 0.866, 20.275], [4.578, 2.678, 25.493], [0.597, 5.038, 15.787], [9.937, 0.63, 21.324], [2.033, 9.524, 20.163], [4.387, 0.637, 17.25], [6.016, 0.753, 18.308], [1.305, 1.076, 20.366], [10.023, 4.526, 21.484], [9.868, 0.933, 23.526], [3.42, 9.87, 21.785], [9.872, 7.928, 23.531], [4.625, 7.918, 23.541], [9.825, 9.682, 25.484], [5.872, 4.429, 25.126], [8.458, 6.182, 24.019], [6.676, 6.076, 18.184], [7.343, 7.93, 23.733], [7.021, 2.68, 25.546], [7.018, 9.68, 25.543], [5.471, 6.5, 16.028], [7.529, 6.024, 19.985], [8.76, 7.636, 19.51], [2.094, 0.919, 23.722], [9.826, 6.177, 25.492], [8.952, 2.63, 21.873], [8.456, 2.683, 24.015], [3.211, 9.67, 24.021], [8.71, 9.634, 21.871], [0.222, 1.083, 18.228], [2.799, 6.814, 16.169], [9.87, 4.431, 23.53], [2.098, 7.917, 23.729], [7.342, 4.436, 23.735], [2.094, 4.418, 23.724], [3.596, 2.554, 21.852], [9.828, 2.679, 25.486], [5.874, 7.926, 25.128], [3.21, 2.67, 24.016], [9.372, 1.721, 19.572], [2.891, 0.042, 16.697], [5.634, 3.348, 13.923], [1.231, 3.971, 20.678], [4.241, 7.365, 13.702], [8.982, 5.301, 17.143], [1.881, 2.316, 18.145], [1.576, 5.537, 18.448], [5.876, 8.999, 15.474], [6.869, 3.973, 16.131], [0.174, 7.667, 17.186], [6.397, 4.301, 20.194], [1.431, 2.949, 15.772], [2.066, 1.206, 15.63], [4.395, 7.732, 15.347], [0.672, 6.224, 21.686], [4.994, 10.347, 13.305], [6.249, 10.373, 14.51], [7.443, 5.731, 16.542], [3.203, 9.211, 15.657], [5.111, 0.936, 21.517], [8.145, 7.726, 16.778], [1.234, 6.276, 16.865], [1.882, 10.136, 18.099], [3.636, 4.483, 19.927], [7.365, 9.764, 18.188], [8.866, 4.478, 19.866], [8.929, 8.867, 17.912], [6.951, 2.392, 18.245], [9.755, 5.131, 13.401]]}, "structure_after_r2SCAN": {"cell_angstrom": [10.5, 10.5, 31.0], "elements": "Si O O O O Si O Si O O O O O O O O Si O O O O Si Si O Si Si Si Si O O O O O O O O O Si O O O Si Si O O O Si O Si Si Si Si O O Si O O O O O O O Si Si O O Si Si O Si O O Hf O O O Hf O O Hf O Hf Hf Hf O O O Hf Hf Hf O O O O O O O O O O O Hf O Hf Hf O O O Hf Hf O Hf O Hf O O O O O Hf Hf O O O O O Hf O O O O Hf Hf O Hf O O O O O O O Hf Hf O Ge O O O O O O O O O O W O W O O Ge W O W O W O O O O W O O", "tags": "111110011001101000000000011101110111111111001001100110110110101100000001212111111121211212121212122122221121111111212222212221112212211122221222111111111111111111111111111111", "positions_angstrom": [[1.558, 9.489, 11.656], [5.663, 3.839, 11.183], [7.77, 10.418, 13.638], [2.194, 7.995, 11.416], [4.093, 0.034, 10.673], [8.188, 0.898, 7.097], [1.486, 5.811, 5.448], [3.899, 0.441, 12.224], [10.321, 6.997, 11.076], [5.612, 6.841, 7.445], [10.018, 4.666, 8.707], [8.251, 3.407, 10.388], [7.658, 5.984, 14.693], [2.063, 1.444, 8.068], [8.726, 9.089, 10.649], [3.98, 1.221, 6.12], [5.26, 0.381, 6.69], [0.76, 6.857, 7.763], [5.217, 0.581, 8.291], [10.128, 4.132, 6.201], [8.543, 2.496, 7.424], [6.962, 6.324, 8.243], [1.515, 7.2, 6.357], [6.756, 0.891, 6.285], [4.861, 9.972, 9.399], [1.396, 6.591, 11.261], [9.625, 2.566, 10.771], [7.987, 1.379, 12.936], [9.312, 0.175, 6.123], [1.073, 3.261, 13.935], [7.542, 5.355, 12.072], [1.597, 5.55, 12.5], [3.102, 7.544, 6.571], [0.122, 9.262, 12.363], [3.985, 2.06, 12.265], [2.445, 10.394, 12.644], [6.255, 9.406, 9.998], [6.671, 2.802, 14.957], [1.447, 10.302, 10.261], [10.358, 1.747, 9.557], [6.666, 5.505, 9.594], [5.425, 2.779, 12.359], [1.259, 4.335, 6.162], [4.125, 8.691, 8.706], [1.754, 5.755, 9.934], [7.865, 5.227, 7.378], [2.407, 1.551, 6.438], [8.63, 7.573, 12.918], [8.394, 6.004, 13.272], [0.943, 5.465, 8.585], [9.067, 4.085, 7.456], [7.721, 9.158, 9.397], [6.602, 1.668, 12.132], [0.387, 9.993, 7.987], [9.516, 8.246, 11.757], [2.738, 3.765, 16.243], [1.448, 0.438, 5.742], [9.215, 1.467, 11.914], [8.06, 2.527, 14.113], [7.754, 7.709, 8.676], [0.189, 3.565, 11.475], [8.077, 10.421, 8.442], [7.087, 4.512, 10.785], [0.53, 4.364, 12.844], [0.643, 8.482, 5.805], [5.111, 9.277, 6.366], [0.287, 9.986, 6.364], [4.492, 8.036, 7.249], [2.027, 2.975, 5.704], [0.948, 0.635, 8.988], [1.867, 4.512, 7.665], [10.366, 2.434, 16.712], [8.455, 9.533, 24.001], [4.216, 0.95, 19.848], [4.575, 9.526, 25.487], [5.834, 9.612, 21.797], [2.552, 2.541, 19.911], [6.233, 1.291, 15.496], [3.478, 7.805, 19.956], [2.164, 5.971, 20.325], [9.711, 10.077, 16.964], [9.966, 7.838, 21.273], [0.621, 0.772, 25.098], [4.735, 7.903, 21.488], [7.34, 0.784, 23.717], [3.533, 6.026, 21.911], [0.754, 9.395, 21.74], [5.872, 0.779, 25.111], [7.628, 2.569, 20.088], [3.212, 6.017, 24.006], [1.032, 7.644, 19.902], [1.766, 9.519, 25.525], [5.977, 6.41, 21.169], [4.575, 6.021, 25.488], [6.03, 2.359, 21.855], [1.767, 6.017, 25.525], [10.063, 9.676, 19.433], [7.02, 6.033, 25.539], [1.77, 2.518, 25.524], [8.659, 6.073, 21.818], [4.625, 4.277, 23.523], [0.623, 7.77, 25.102], [4.621, 0.774, 23.526], [0.622, 4.27, 25.101], [4.875, 4.313, 21.435], [6.619, 0.715, 20.239], [4.578, 2.529, 25.48], [0.508, 4.934, 15.825], [9.932, 0.486, 21.304], [2.008, 9.384, 20.135], [4.366, 0.54, 17.227], [6.007, 0.638, 18.27], [1.288, 0.948, 20.363], [10.012, 4.384, 21.467], [9.868, 0.784, 23.514], [3.42, 9.741, 21.766], [9.872, 7.778, 23.518], [4.625, 7.769, 23.529], [9.825, 9.533, 25.472], [5.872, 4.279, 25.113], [8.458, 6.033, 24.006], [6.596, 6.008, 18.187], [7.343, 7.781, 23.721], [7.021, 2.53, 25.533], [7.018, 9.53, 25.53], [5.401, 6.447, 16.004], [7.516, 5.883, 19.953], [8.747, 7.511, 19.496], [2.094, 0.769, 23.71], [9.826, 6.027, 25.48], [8.946, 2.484, 21.861], [8.456, 2.534, 24.002], [3.211, 9.52, 24.008], [8.715, 9.484, 21.857], [0.204, 0.968, 18.2], [2.745, 6.744, 16.038], [9.87, 4.281, 23.517], [2.098, 7.768, 23.716], [7.342, 4.286, 23.722], [2.094, 4.269, 23.711], [3.584, 2.421, 21.843], [9.828, 2.529, 25.474], [5.874, 7.777, 25.115], [3.21, 2.521, 24.003], [9.349, 1.572, 19.552], [2.86, -0.027, 16.672], [5.591, 3.349, 13.867], [1.214, 3.848, 20.637], [4.239, 7.308, 13.624], [8.871, 5.145, 17.166], [1.877, 2.181, 18.134], [1.661, 5.46, 18.401], [5.86, 8.936, 15.393], [6.751, 3.908, 16.114], [0.153, 7.542, 17.196], [6.391, 4.16, 20.2], [1.365, 2.87, 15.743], [1.999, 1.12, 15.618], [4.372, 7.681, 15.268], [0.668, 6.077, 21.681], [4.941, 10.292, 13.259], [6.203, 10.332, 14.444], [7.367, 5.648, 16.542], [3.182, 9.154, 15.618], [5.094, 0.779, 21.497], [8.117, 7.611, 16.772], [1.236, 6.18, 16.831], [1.87, 10.019, 18.075], [3.637, 4.328, 19.916], [7.374, 9.655, 18.19], [8.851, 4.335, 19.857], [8.926, 8.739, 17.902], [6.946, 2.267, 18.226], [9.733, 5.12, 13.41]]}, "run_times": ["melt and quench of 2 cells with the learned potential PET-MAD, 64 runs (174 atoms): 2,269 to 6,109 s each on 4 vCPUs (AMD EPYC, Intel Xeon).", "r²SCAN relaxation, 127 runs (174 atoms): 127 to 1,361 s each on 16 vCPUs (AMD EPYC, Intel Xeon).", "HSE06 single point, 4 runs (174 atoms): 421 to 807 s each on 16 vCPUs (AMD EPYC, Intel Xeon)."]}